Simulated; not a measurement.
{"formula": "C6H6F4N4O8", "space_group": "P2_1/c", "property": "band gap", "method": {"name": "HSE06, without phonons or spin–orbit coupling, but for the values that name the coupling", "program": "dft", "known_error": "In our tests on crystals of molecules or rare-gas atoms, HSE06's gap was 2 to 4.6 eV narrower than our G₀W₀'s and 3.8 narrower than one measured band gap, though 0.3 above one edge of absorption."}, "notes": ["Coordinates of k are in the reciprocal axes of the conventional cell."], "values": {"band_gap_eV": 5.88, "gap_type": "direct", "valence_top_at": "Γ", "conduction_bottom_at": "Γ", "least_direct_gap_eV": 5.88, "band_gap_with_spin_orbit_eV": 5.88}, "structure": {"cell": {"a": 4.875, "b": 13.029, "c": 8.93, "beta": 105.24}, "sites": [["C", "4e", 0.0045, 0.0332, 0.2132], ["C", "4e", 0.1125, 0.0212, 0.0707], ["C", "4e", 0.1739, 0.1125, 0.4539], ["H", "4e", 0.0603, 0.0412, 0.7518], ["H", "4e", 0.172, 0.5874, 0.309], ["H", "4e", 0.3953, 0.6574, 0.9857], ["O", "4e", 0.0588, 0.6107, 0.0233], ["O", "4e", 0.2418, 0.0723, 0.3306], ["O", "4e", 0.2296, 0.2021, 0.7397], ["O", "4e", 0.3439, 0.7503, 0.7602], ["N", "4e", 0.4198, 0.1544, 0.5481], ["N", "4e", 0.4323, 0.2058, 0.685], ["F", "4e", 0.2043, 0.1128, 0.029], ["F", "4e", 0.3399, 0.544, 0.6007]], "relaxed_in": "r²SCAN+rVV10", "starting_structure": "a measured one from the Crystallography Open Database"}, "ground_state": {"method": "r²SCAN+rVV10", "program": "dft", "energy_above_hull_meV_per_atom": 453, "band_gap_eV": 4.38, "magnetic_order": "none"}, "notes_on_the_results": {"notes": ["The valence bands are as high at the zone-boundary point k = (0, 0.5, 0), to within 0.01 eV.", "The conduction bands are as low at the zone-boundary point k = (0.5, 0.5, 0), to within 0.01 eV.", "Spin–orbit coupling doesn't change the gap in r²SCAN on this structure, and so is taken not to change HSE06's.", "The remaining notes are on the crystal's structure and ground state.", "Its volume ends 7% smaller than in the measured structure from which it began. The calculation leaves out thermal and zero-point expansion."]}, "run_times": {"this_property": ["HSE06 single point with band energies (56 atoms, 12 k-points, bands at 8 k-points): 31 s on 16 vCPUs (AMD EPYC).", "r²SCAN single point, 2 runs (56 atoms): 9 s (16 k-points) and 13 s (84 k-points) on 16 vCPUs (AMD EPYC).", "r²SCAN single point with band energies, 2 runs (56 atoms, 16 k-points): 14 s (bands at 31 k-points) and 19 s (bands at 67 k-points) on 16 vCPUs (AMD EPYC).", "r²SCAN+SOC single point with band energies (56 atoms, 16 k-points, with a search for the band edges over many further k-points): 20 s on 16 vCPUs (AMD EPYC).", "Together these used 28 vCPU-minutes.", "Of these, the runs added for a study of the band edges with spin–orbit coupling (methods run: r²SCAN, r²SCAN+SOC) used 20 vCPU-minutes.", "A calculation may also rest on runs that weren't added for it."]}}